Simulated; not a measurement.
{"formula": "PdIr2F9", "space_group": "P321", "property": "lattice thermal conductivity", "of": {"temperature_K": 600}, "method": {"name": "the phonons' Boltzmann equation with three-phonon, four-phonon and isotope scattering but none by electrons or spins, and wave-like tunnelling between branches, on forces from r²SCAN", "program": "The DFT code, phono3py 4.13 and FourPhonon 1.3, with our own scripts for the force constants", "known_error": "In our tests near 300 K, some in PBEsol, crystals that were too anharmonic for this method or had imaginary modes came out at 0.3 to 4 times the measured value."}, "notes": ["The crystal is taken as perfectly ordered, and any mixing of its elements on one kind of site, as in a solid solution, would usually lower the conductivity, and greatly if their masses differ widely.", "An element's sites are numbered in the order in which the structure lists them.", "The supercells' electrons are smeared by 0.2 eV, which weakens any anomaly that comes from the Fermi surface.", "Wavevectors q are in the reciprocal axes of the conventional cell.", "The values leave out spin–orbit coupling.", "The remaining notes are on the crystal's structure and ground state.", "Without a U, r²SCAN can turn an insulating oxide or halide with moments into a metal.", "The magnetic orders were compared without spin–orbit coupling, which is strong on Ir, and can change which is lowest.", "r²SCAN can give a metal moments that are too large, or that the real one lacks, and can choose the wrong order."], "caution": "Some of these results are doubtful; see the notes after them.", "structure": {"cell": {"a": 5.054, "c": 7.383}, "sites": [["Pd", "1a", 0, 0, 0], ["Ir", "2d", "1/3", "2/3", 0.3462], ["F", "3f", 0.6547, 0, 0.5], ["F", "6g", 0.0353, 0.3502, 0.1912]], "relaxed_in": "r²SCAN", "starting_structure": "a calculated one, made by putting other elements into a structure from the Materials Project or the Crystallography Open Database and relaxing it with the learned potential PET-OMat"}, "values": {"conductivity_W_per_m_K": null}, "ground_state": {"method": "r²SCAN", "program": "dft", "energy_above_hull_meV_per_atom": 45, "magnetic_order": "ferromagnetic"}, "notes_on_the_results": {"notes": ["The conductivity isn't settled, since at 600 K the calculated widths of its phonons are on average 10.1% of their frequencies, and we trust this perturbation theory only up to 8%. The fitted force constants give no imaginary phonon.", "The solution itself came to 1.94 W/(m K), as a mean over directions. That and the figures below may be far off, and count as no values. In our tests, crystals that were too anharmonic mostly came out at 0.4 to 0.9 times their measured conductivities, but CuI at 4 times. The force constants were fitted to the forces in 118 randomly displaced supercells, without the long-range forces of Born charges, which need a gap.", "By direction, the solution came to 1.56 W/(m K) in the plane of a and b, and 2.70 along c.", "The forces are those of the ferromagnetic state that was calculated, at 0 K. Heat that the spins carry is left out, and so is their scattering of phonons. That scattering would lower the lattice's part, above all where the spins are disordered. In r²SCAN the crystal has no gap, or one of under 0.1 eV. Heat that electrons carry, which is most of a good metal's, is left out, and so is their scattering of phonons. In our test, InAs, InSb and black phosphorus, whose calculated gaps are under 0.1 eV, came within 13% of their measured conductivities. Cu, TiC and θ-TaN came within 15% of the lattice's part in published calculations that have that scattering, but W was 4 times as high. Al was about 2 to 3.5 times as high as published even without it. TiN, HfN, TaC and NbC, which were checked for their high values, were 4 to 9 times as high as published lattice parts.", "The heat capacity is 2.89 MJ/(m³ K). In displacements as large as classical thermal motion's, the cubic forces are 25% of the harmonic ones. The strongest bonds set that figure, which says little of a loosely held atom. Over all the modes, most of which carry little heat, the phonons' widths are on average 10.1% of their frequencies. Four-phonon collisions make 25% of the scattering of those that carry the heat.", "Half of the heat is carried by phonons below 36 cm⁻¹, and nine tenths below 78, in a spectrum that reaches 587 and whose widest gap runs from 384 to 516. Half is carried by free paths of over 13 nm, in modes that hold 0.87% of the heat capacity. Half is carried by phonons that are faster than 2.5 km/s, and half by those that live longer than 4.9 ps. These medians follow whichever modes still carry the heat, so more scattering can raise them.", "By frequency, in steps of 20 cm⁻¹ from zero, the shares of the heat are 17, 41, 23, 10, 4 and 2%, with 3% above 120. By branch, counted from the lowest at each wavevector, the first 6 carry 34, 34, 20, 3, 3 and 1%, and the other 30 together 5%.", "These are the 8 modes with the largest shares of the heat on this mesh of 847 wavevectors, each with its number of equivalent wavevectors, its frequency, speed and lifetime, and their joint share: branch 2 at q = (1/11, 0, 0), ×6, 14 cm⁻¹, 3.1 km/s, 27 ps, 5.6%; branch 3 at q = (1/11, 0, 0), ×6, 23 cm⁻¹, 4.0 km/s, 12 ps, 4.2%; branch 1 at q = (1/11, 0, 0), ×6, 13 cm⁻¹, 2.6 km/s, 25 ps, 3.7%; branch 1 at q = (1/11, 1/11, 1/7), ×12, 23 cm⁻¹, 2.9 km/s, 13 ps, 3.3%; branch 2 at q = (1/11, 1/11, 1/7), ×12, 24 cm⁻¹, 3.0 km/s, 10 ps, 3.0%; branch 2 at q = (0, 1/11, 1/7), ×6, 15 cm⁻¹, 2.4 km/s, 27 ps, 2.8%; branch 3 at q = (0, 0, 1/7), ×2, 24 cm⁻¹, 3.7 km/s, 20 ps, 2.1%; branch 1 at q = (1/11, 0, 1/7), ×6, 13 cm⁻¹, 1.9 km/s, 29 ps, 2.0%. The modes nearest Γ also stand for the longer waves that the mesh misses, so their shares, and those of the lowest frequencies, depend on the mesh. The four-phonon rates are sampled at random, so the lifetime and share of a mode that is scattered mostly that way can be far off.", "It would be 28% higher without four-phonon scattering, the same with one isotope of each element, and the same by relaxation times, which treat every collision as resisting the flow. Tunnelling between modes gives 23% of it, or 0.45 W/(m K), which is left out of the shares of the heat above. Our own correction for the longest sound waves, which phono3py's mesh samples poorly, gives 9% of the conductivity. In grains of 100 nm, whose walls scatter every phonon, it is 1.66 W/(m K), or 86% as much. That includes 0.45 W/(m K) of tunnelling, which was calculated again with the walls' scattering added to the modes' widths. Of the heat in those grains, tunnelling aside, half is carried below 40 cm⁻¹ and nine tenths below 83, and the lowest three branches carry 86%. With tunnelling, the conductivity within such a grain is 1.36 W/(m K) along a, 1.36 along b and 2.26 along c. Tunnelling isn't calculated again for the mean values without four-phonon scattering and with one isotope of each element, but is held at 0.45 W/(m K).", "By the fitted force constants, the lowest optical mode at Γ is 93 cm⁻¹, moving the atoms mostly perpendicular to c, with 62% of its kinetic energy on F (59% on F2), 26% on Ir and 12% on Pd; and the lowest mode of the waves that double the cell, at A, is 45 cm⁻¹, moving the atoms mostly perpendicular to c, with 48% of its kinetic energy on Ir, 41% on F (37% on F2) and 11% on Pd. A mode can be low because its atoms are heavy, so these shares needn't show which atom is held most loosely.", "At 600 K its phonons are strongly damped. Heat then also shifts their frequencies, which is left out, and can change the value by a third or more.", "A separate calculation of its harmonic spectrum, by frozen waves, found no imaginary mode at its own wavevectors.", "The remaining notes are on the crystal's structure and ground state.", "The Pd ions lie on a symmetry axis and, by a rough count from the net moment, may have their d level partly filled. Uniform strains that split it led to no clearly lower state, but no run started from a Jahn–Teller distortion that alternates from ion to ion. So r²SCAN could have missed a gap that needs such a distortion, or an order of the orbitals or charges.", "The ground state's Fermi level lies about 0.3 eV below a gap of about 0.6 eV, with 1 hole between them for every 12 atoms.", "Spin–orbit coupling takes the ground state's density of states at the Fermi level from 0.36 to 0.46 per eV per atom."]}, "run_times": {"this_property": ["Drawing of randomly displaced supercells: 2 s on 4 vCPUs (AMD EPYC).", "r²SCAN single point, 122 runs (spin-polarised): from 28 s (36 atoms, 3×3×3 k-mesh) to 2.4 min (60 atoms, 48 k-points) on 16 vCPUs, summing to 2.1 h.", "phono3py and FourPhonon, phonon Boltzmann transport with three-phonon scattering and randomly sampled four-phonon processes, after a fit of force constants to given forces (12 atoms, 847 three-phonon q-points): 5.3 min on 16 vCPUs (AMD EPYC).", "Together these used 34 vCPU-hours."]}}